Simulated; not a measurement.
{"formula": "LiCuTe", "space_group": "P4/nmm", "property": "relaxed structure and formation energy", "method": {"name": "r²SCAN", "program": "dft", "known_error": "On compounds other than oxides and halides in our tests, it missed measured formation enthalpies by 0.06 eV per atom and volumes by 1.6% on average. Its competing phases and elements may have used any of our builds. Put on one zero, their energies agreed within 0.13 meV per atom in nine of ten, but about one magnetic run in fifty ended in another state."}, "notes": ["A learned potential took the relaxation's first steps, and DFT finished it. No distortion of lower symmetry was looked for, except any that an order of spins or orbitals brings, so the crystal may be unstable against one.", "The values with spin–orbit coupling rest on a further run, with no atom moved. All the others leave it out.", "The hull is built from a list of measured and predicted phases of these elements, in the same method. Most of those were relaxed by a learned potential and then loosely by DFT, which in a few left the potential's cell as it was.", "In our tests the cohesive energies of 22 transition metals missed by 0.4 eV per atom on average, and a compound carries its elements' errors in proportion.", "The formation energy is relative to bcc Li, fcc Cu and trigonal Te.", "r²SCAN puts Cu's and Ag's filled d levels too high, so such a compound's gap is typically 0.6 to 1.1 eV too narrow, and can close.", "With spin–orbit coupling a gap in r²SCAN is usually too narrow, so it needn't be nearer the real one than the gap without."], "structure": {"origin_choice": 2, "cell": {"a": 4.18, "c": 6.571}, "sites": [["Li", "2c", 0.25, 0.25, 0.3069], ["Cu", "2a", 0.75, 0.25, 0], ["Te", "2c", 0.25, 0.25, 0.7474]], "relaxed_in": "r²SCAN", "before_relaxation": {"source": "a guess, made by putting other elements into another crystal's structure, and relaxing or resizing it with learned potentials", "space_group": "P4/nmm", "origin_choice": 2, "cell": {"a": 4.147, "c": 6.543}, "sites": [["Li", "2c", 0.25, 0.25, 0.3036], ["Cu", "2a", 0.75, 0.25, 0], ["Te", "2c", 0.25, 0.25, 0.7433]]}}, "values": {"formation_energy_eV_per_atom": -0.596, "energy_above_hull_meV_per_atom": 39, "cohesive_energy_eV_per_atom": 3.18, "band_gap_eV": 1.53, "gap_is_direct": false, "least_direct_gap_eV": 1.82, "density_g_per_cm3": 5.73, "volume_Å3_per_atom": 19.14, "magnetic_order": "none", "formation_energy_with_spin_orbit_eV_per_atom": -0.589, "band_gap_with_spin_orbit_eV": 1.34, "least_direct_gap_with_spin_orbit_eV": 1.64, "dimensions_of_bonding": 3, "is_polar": false, "nearest_neighbours_Å": {"Cu–Te": 2.67, "Li–Te": 2.89}, "neighbours": {"Li": "5 Te (1 at 2.89 and 4 at 2.98 Å) and 4 Cu at 2.90 Å", "Cu": "4 Te at 2.67 Å, 4 Li at 2.90 Å and 4 Cu at 2.96 Å [CuTe₄ tetrahedron, angles 103 to 113°]", "Te": "4 Cu at 2.67 Å and 5 Li (1 at 2.89 and 4 at 2.98 Å)"}, "shortest_distances_of_other_pairs_Å": {"Li–Li": 3.9}, "lowest_mixture_of_other_formulas": [{"formula": "Li2Te", "space_group": "Fm-3m", "share_of_atoms": 0.5, "formation_energy_eV_per_atom": -1.196, "structure_is_from": "the Materials Project"}, {"formula": "Cu7Te4", "space_group": "P-3m1", "share_of_atoms": 0.458, "formation_energy_eV_per_atom": -0.081, "structure_is_from": "OQMD"}, {"formula": "Cu", "share_of_atoms": 0.042}], "energy_above_that_mixture_meV_per_atom": 39}, "notes_on_the_results": {"notes": ["Through its 5 Te, Li shares edges with 8 Li and 4 Cu, and corners with 4 Li (Li–Te–Li 166°) and 12 Cu. Through its 4 Te, Cu shares edges with 4 Li and 4 Cu, and corners with 12 Li and 4 Cu (Cu–Te–Cu 103°).", "Another structure of this formula, one from OQMD in space group F-43m, lies 23 meV per atom below the crystal. That structure has a formation energy of −0.619 eV per atom and 18.9 Å³ per atom, and is listed with 3 atoms in its primitive cell. On its own mesh of k-points, that structure's gap is 1.4 eV in r²SCAN.", "The relaxed crystal is itself among the listed phases, one built by analogy with a form of NaCuTe.", "No moments survive from a start with parallel spins.", "The band gap is indirect, from Γ to a point near k = (0.47, 0, 0.5). The least direct gap lies at Γ. Here k is in the reciprocal axes of the conventional cell."]}, "run_times": {"relaxation_and_ground_state": ["The learned potential PET-MAD, first guess at the structure, which DFT may not use (6 atoms): 11 s on 4 vCPUs (AMD EPYC).", "r²SCAN single point, 3 runs (6 atoms): from 3 s (75 k-points) to 10 s (96 k-points, spin-polarised) on 4 vCPUs (Intel Xeon), summing to 18 s.", "r²SCAN relaxation (6 atoms, 96 k-points, 6 steps): 17 s on 4 vCPUs (Intel Xeon).", "r²SCAN single point with band energies, 5 runs (6 atoms, 72 k-points): from 3 s (bands at 7 k-points) to 12 s (bands at 38 k-points) on 4 vCPUs (Intel Xeon), summing to 47 s.", "r²SCAN+SOC single point with band energies (6 atoms, 75 k-points, bands at 12 k-points): 6 s on 4 vCPUs (Intel Xeon).", "r²SCAN+SOC single point with band energies (6 atoms, 75 k-points, with a search for the band edges over many further k-points): 6 s on 16 vCPUs (Intel Xeon).", "Together these used 8.2 vCPU-minutes."]}}